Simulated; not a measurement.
{"material": "amorphous Ta₈₀Hf₂₀ oxide", "family": "amorphous high-κ oxides", "design": {"base": "Ta", "second": "Hf", "second_percent": 20, "third": null, "third_percent": 0, "fourth": null, "fourth_percent": 0, "nitrogen": 0}, "nominal_atomic_percent": {"Hf": 5.88, "O": 70.59, "Ta": 23.53}, "method": "The learned potential PET-MAD-S 1.6 cooled 6 melts of about 102 atoms (starting temperature 4200 to 4500 K) at 92 to 98 K/ps, with its pressure corrected to DFT's, to 45% of their starting temperature, and then to 300 K in a few ps. r²SCAN+rVV10 then relaxed each glass's atoms and volume at 0 K. Springs kept the hot anions from pairing. So fast a quench leaves more disorder than a real glass has, and the composition may really crystallise or unmix. VASP then calculated the cells in r²SCAN+rVV10 at one k-point, without spin. A cell counts as relaxed if no force is over 0.15 eV/Å. A learned potential proposes how the ions follow a strain or a field, and directions in which it slides are pinned. That can leave one cell's modulus a fifth too high. The moduli are Voigt's averages, an upper bound. Neighbours are counted within 1.32 times the cation's usual distance to its three nearest anions, and their means are over the cations. The mean bond length averages each kind of bond's median. The formation energy is from the elements' crystals and molecules, whose runs had their own cutoff and k-meshes, with no correction. The electrons' responses are plain r²SCAN's. The spectrum is of independent electrons on a finer mesh, with the empty bands raised by HSE06's shift. Tauc's line is fitted where α is 30,000 to 200,000 per cm, and no gap is given where it ends well below the cells' lowest transitions. The index is at 633 nm, from ε∞ in a finite field, with that spectrum's dispersion.", "check_against_measurements": {"summary": "Against measurements on dense films and bulk glasses of oxides and oxynitrides, this method's mean error, and its root-mean-square error in a change, were: density 1% low and 5% (45 cases); Young's modulus 18% low and 21% (29 cases); index 1% high and 3% (34 cases); dielectric constant κ 3% low and 37% (76 cases); Tauc gap 13% low and 23% (31 cases, and 1 with no value). Over amorphous materials of all sorts, they were 1% high and 2% for 50 bond lengths, and 1% high and 13% for 53 coordination numbers. No formation energy or thermal conductivity was compared.", "properties": {"density": {"bar": "met", "least_change_taken_as_resolved": "12%"}, "Young's modulus": {"bar": "missed, with an error in a change of 21% (23% among films), against a bar of 11% and 64% for predicting no change", "least_change_taken_as_resolved": "26%"}, "refractive index": {"bar": "missed, with an error in a change of 4.1% among films, against a bar of 3.5% and 19% for predicting no change", "least_change_taken_as_resolved": "7%"}, "dielectric constant κ": {"bar": "missed, with an error in a change of 37% (45% among films), against a bar of 15% and 90% for predicting no change", "least_change_taken_as_resolved": "57%"}, "Tauc gap": {"bar": "missed, with an error in a change of 23%, against a bar of 9% and 39% for predicting no change", "least_change_taken_as_resolved": "26%"}, "mean bond length": {"bar": "missed, with an error in a change of 2.7% among films, against a bar of 2% and 22% for predicting no change", "least_change_taken_as_resolved": "4%"}, "mean coordination number": {"bar": "missed, with an error in a change of 13% (15% among films), against a bar of 10% and 69% for predicting no change", "least_change_taken_as_resolved": "17%"}}}, "density_g_per_cm3": {"mean": 7.858, "standard_error": 0.094, "cells": 6}, "youngs_modulus_gpa": {"mean": 99.331, "standard_error": 2.681, "cells": 6}, "refractive_index": {"mean": 2.086, "standard_error": 0.007, "cells": 4}, "static_dielectric_constant": {"mean": 16.939, "standard_error": 0.499, "cells": 4}, "tauc_gap_ev": {"mean": 4.755, "standard_error": 0.059, "cells": 4}, "mean_coordination": {"mean": 5.733, "standard_error": 0.047, "cells": 6}, "mean_bond_length_angstrom": {"mean": 1.987, "standard_error": 0.004, "cells": 6}, "formation_energy_ev_per_atom": {"mean": -3.139, "standard_error": 0.004, "cells": 6}, "reuss_lower_bound_on_youngs_modulus_gpa": 84.615, "neighbours": {"Hf": {"O": {"number": 6.167, "median_distance_angstrom": 2.095}}, "O": {"Hf": {"number": 0.514, "median_distance_angstrom": 2.095}, "Ta": {"number": 1.875, "median_distance_angstrom": 1.957}}, "Ta": {"O": {"number": 5.625, "median_distance_angstrom": 1.957}}}, "spectrum": {"note": "Near and below the gap it includes the defect states that so fast a quench leaves.", "photon_energy_ev": [3.8, 4.3, 4.8, 5.3, 5.8, 6.3, 6.8, 7.3, 7.8], "epsilon_2": [0.0, 0.0, 0.04, 0.801, 2.589, 4.465, 5.287, 5.433, 5.07]}, "notes_on_the_results": {"remarks": ["HSE06's highest filled and lowest empty levels at Γ, which may be a defect's, lie 4.92, 4.60, 4.86, 4.82 eV apart in the cells. It puts the six levels on each side of the gap 1.06 eV further apart, on average, than r²SCAN does.", "Tauc's line is fitted to the cells' mean r²SCAN spectrum of independent electrons, raised by that much, where α is 30,000 to 200,000 cm⁻¹. α first reaches 10,000 cm⁻¹ at 4.90 eV and 100,000 cm⁻¹ at 5.40 eV.", "The cells' own indices are 2.095, 2.100, 2.072, 2.075, and those cells' mean density is 7.767 g/cm³."]}, "run_times": ["melt and quench on the learned potential PET-MAD-S 1.6 (with VASP's single points, to correct its pressure), 6 runs (102 atoms): 7,926 to 8,830 s each on 4 vCPUs (AMD EPYC).", "r²SCAN+rVV10 relaxation in VASP, 6 runs (102 atoms): 422 to 2,785 s each on 16 vCPUs (AMD EPYC, Intel Xeon).", "r²SCAN response to a field in VASP, 4 runs (102 atoms): 1,777 to 3,936 s each on 16 vCPUs (AMD EPYC, Intel Xeon).", "r²SCAN+rVV10 force constants in VASP, 4 runs (102 atoms): 563 to 966 s each on 16 vCPUs (AMD EPYC).", "r²SCAN+rVV10 elastic constants in VASP, 6 runs (102 atoms): 914 to 1,837 s each on 16 vCPUs (AMD EPYC).", "HSE06 levels in VASP, 4 runs (102 atoms): 333 to 420 s each on 16 vCPUs (AMD EPYC).", "r²SCAN optical spectrum in VASP, 4 runs (102 atoms): 875 to 1,148 s each on 16 vCPUs (AMD EPYC)."]}